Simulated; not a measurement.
{"formula": "Ag2MgSnTe4", "space_group": "I-4", "property": "Pockels effect", "method": {"name": "r²SCAN perturbation theory for χ⁽²⁾, the Raman tensors and the Born charges, and r²SCAN+rVV10 finite displacements for the vibrations at Γ, in a clamped cell at 0 K and at low optical frequency", "program": "The DFT code, with our own scripts for combining those by Veithen, Gonze and Ghosez's formula", "known_error": "The error of these figures isn't known, since our tests against measurement counted no such run."}, "notes": ["The values leave out spin–orbit coupling.", "The remaining notes are on the crystal's structure and ground state.", "r²SCAN+rVV10 puts Cu's and Ag's filled d levels too high, so such a compound's gap is typically 0.6 to 1.1 eV too narrow, and can close.", "With spin–orbit coupling a gap in r²SCAN+rVV10 is usually too narrow, so it needn't be nearer the real one than the gap without."], "caution": "Some of these results are doubtful; see the notes after them.", "structure": {"cell": {"a": 6.453, "c": 12.691}, "sites": [["Ag", "2a", 0, 0, 0], ["Ag", "2c", 0, 0.5, 0.25], ["Mg", "2b", 0, 0, 0.5], ["Sn", "2d", 0, 0.5, 0.75], ["Te", "8g", 0.2481, 0.2499, 0.8759]], "relaxed_in": "r²SCAN+rVV10", "starting_structure": "a calculated one from the Alexandria database"}, "values": {"largest_r_pm_per_V": null, "largest_n3r_pm_per_V": null, "largest_n3r_over_the_permittivity_along_the_field_pm_per_V": null}, "ground_state": {"method": "r²SCAN+rVV10", "program": "dft", "energy_above_hull_meV_per_atom": 35, "magnetic_order": "none"}, "notes_on_the_results": {"notes": ["This run failed a check, so its figures are only in these notes, as calculated, and aren't given as values. In r²SCAN+rVV10 the least direct gap is only 0.65 eV, which is too small for us to rely on a response of third order.", "The electrons' response keeps r²SCAN's own gap, which is about 0.7 eV on its k-mesh, though a mesh can miss the band edges. The cell is clamped, as above its acoustic resonances, so the part that a piezoelectric strain adds is left out.", "r in pm/V, with its electrons' and its ions' parts in brackets, and x, y and z along a, b and c: r₆₃ = +10.1 (+9.33, +0.81), r₄₁ = +9.66 (+9.21, +0.45), r₅₁ = +1.41 (+1.00, +0.41), r₁₃ = +1.09 (+1.01, +0.08), and symmetry gives the rest.", "The largest coefficient for any polarisation of the light and direction of the field is 11.4 pm/V, for light polarised at θ = 56° from z and φ = 42° from x, and a field at θ = 52° from z and φ = 40° from x. The clamped permittivity along that field is 11.3.", "Of that coefficient, taken as positive, the electrons give +10.7 pm/V and the ions +0.72. The ions' largest parts come from the vibrations at 120 cm⁻¹ (+0.49 pm/V, with its kinetic energy 48% on Te and 44% on Ag), 133 cm⁻¹ (+0.44 pm/V, with 58% on Te and 40% on Ag) and 179 cm⁻¹ (−0.38 pm/V, with 57% on Sn and 43% on Te).", "The electrons' refractive index n at low frequency is 3.057 for light polarised across c and 3.076 along it. A field E changes the refractive index n by −n³rE/2.", "The product n³r reaches 329 pm/V, for about the same light and field as r.", "The ratio of n³r to the clamped permittivity along the field reaches 29.1 pm/V, for about the same light and field as r."]}, "run_times": {"this_property": ["r²SCAN DFPT Raman tensors and χ⁽²⁾ with their ground state (8 atoms, 4×4×4 k-mesh, 7×7×7 k-mesh for the density and further k-points of its own for the field's response): 30 min on 16 vCPUs (AMD EPYC).", "r²SCAN+rVV10 finite-difference Γ-point phonons with their ground state (8 atoms, 128 k-points): 1.9 min on 16 vCPUs (AMD EPYC).", "r²SCAN DFPT permittivity and Born charges with their ground state (8 atoms, 128 k-points, 128-point k-mesh for the density and further k-points of its own for the field's response): 57 s on 16 vCPUs (AMD EPYC).", "Together these used 8.9 vCPU-hours."]}}